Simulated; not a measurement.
{"material": "amorphous SiO₂/largely crystalline HfO₂ with an oxide layer of 50% Ho and 50% Tl", "family": "dipole layers between amorphous silica and largely crystalline hafnia", "design": {"dopant": "Ho", "codopant": "Tl", "share": 50}, "added_cations_1e14_per_cm2": {"Ho": 3.63, "Tl": 3.63}, "method": "Learned potentials made this structure. NEP89 quenched the two films, and PET-MAD relaxed them, and then, with every mass set to 25 u, melted the middle of the stack at 5000 K, held it at 3200 K for 4.5 ps, cooled it to 1400 K in 9 ps and then to 100 K, and relaxed it. r²SCAN in our DFT code at 500 eV (PAW, Γ point, dipole correction) then relaxed it for up to 12 steps, towards 0.12 eV/Å. Atoms tagged 0 stayed where the potentials put them, and those tagged 2 moved as one body. The undoped stacks' and crystalline oxides' values were calculated beforehand in our DFT code, with the same PAW files. A threshold shift is the vacuum step of a blank, which is the same stack with a layer of HfO₂, less this stack's. The learned potential is poor for open 4f shells, so it melted Y in place of Ho, and only the DFT relaxation tells the two apart. There Ho is trivalent, with its 4f electrons held in the core, so their levels are left out of the gap.", "check_against_measurements": "This method missed its check: for six elements, differences between mean shifts were 0.32 V off, where 0.25 was allowed and predicting no change gives 0.44. That supports a large change's direction, and not its size. The other quantities are unchecked. No measured shift was compared for Ho. No measured shift was compared for Tl.", "limits": "There is no silicon channel, gate metal or fixed charge, and the layer was put at the interface by hand. The potentials have no explicit long-range electrostatics. PET-MAD's energies favour large dipoles more than r²SCAN's do, so it probably exaggerates differences between layers. The slab's free faces can set its gap. The melt's height is fixed by an assumed volume for each oxide, which the added thickness mostly repeats.", "note": "This is one small glass. Its step scatters from glass to glass by 0.6 to 1.2 V, depending on the layer, so only the mean of many is a prediction. A state's shares are as our DFT code divides it among the atoms, and another division would give other shares.", "caution": "Some of these results are doubtful; see the notes after them.", "zero_of_the_shifts": "The blank only adds HfO₂ to HfO₂, which should shift nothing, yet its vacuum step lies 0.26 ± 0.05 V from that of the stack with no layer, for an unknown cause. So the zero of these shifts is unsure by about that much, and those from the blank were mostly more negative than the measured ones.", "threshold_shift_of_all_cells_V": {"mean": -0.807, "standard_error": 0.076, "cells": 126, "mean_from_the_stack_with_no_layer": -0.536}, "r2SCAN": {"vacuum_step_hafnia_less_silica_eV": -1.216, "slab_gap_eV": 3.647, "highest_filled_state_shares": {"Si": 0.01, "O": 0.65, "Hf": 0.02, "Ho": 0.04, "Tl": 0.3}, "lowest_empty_state_shares": {"Si": 0.01, "O": 0.41, "Hf": 0.24, "Ho": 0.01, "Tl": 0.33}, "threshold_shift_V": -0.328, "largest_force_left_eV_per_angstrom": 0.046, "dopants": {"Ho": {"effective_coordination_number": 5.56, "oxygen_bond_angstrom": 2.232, "share_of_its_oxygens_on_Si": 0.23, "share_of_its_oxygens_on_Hf": 0.77}, "Tl": {"effective_coordination_number": 3.62, "oxygen_bond_angstrom": 2.673, "share_of_its_oxygens_on_Si": 0.53, "share_of_its_oxygens_on_Hf": 0.6}}, "Si_O_Si_bridges": 44, "oxygens_on_one_Si": 8, "O_O_bonds": 0}, "structure_from_the_learned_potentials": {"cell_angstrom": [10.5, 10.5, 29.0], "elements": "Si O Si Si Si O O O O Si O O Si O O O O O Si O O Si O O Si Si O Si O Si O O O O Si O O Si O Si O O O Si Si O Si Si Si O Si O O O Si O O O O O O O O Si O O O O O Si O O Hf O Hf O O O O O O Hf O O O Hf Hf O Hf O O Hf Hf Hf O O Hf O Hf O O Hf Hf Hf O Hf O O O Hf O O Hf Hf Hf O O O O O O Hf O O Hf O O O O O O O O O O Hf O O Hf Hf O O O O O O O Ho O Tl Tl O O Ho O Tl Ho Ho Tl O", "tags": "0000100111000100000111001101100111011011100001101100001110011011110010002212121222122121222221112111211221222211221221211221112222211111121111111111111111111111", "positions_angstrom": [[8.664, 9.329, 6.234], [10.185, 8.838, 6.173], [7.684, 6.596, 6.087], [7.259, 2.282, 8.513], [7.736, 8.762, 11.632], [2.057, 10.131, 6.155], [5.978, 1.662, 7.72], [2.314, 5.856, 11.161], [4.388, 7.019, 12.241], [2.704, 2.323, 9.152], [9.453, 3.037, 5.24], [3.985, 9.291, 7.63], [4.941, 5.082, 6.26], [10.132, 10.104, 9.651], [10.035, 4.465, 7.49], [1.264, 8.725, 8.219], [8.048, 9.364, 7.754], [1.68, 3.224, 8.287], [7.469, 8.053, 8.554], [3.777, 9.827, 12.496], [3.648, 7.366, 9.612], [2.216, 9.472, 12.252], [6.226, 5.941, 5.744], [8.746, 0.332, 5.624], [5.147, 4.315, 9.184], [3.825, 6.387, 10.918], [8.416, 2.32, 7.398], [9.18, 0.609, 10.493], [4.088, 3.119, 9.324], [5.539, 1.998, 6.174], [4.389, 0.881, 5.903], [10.362, 5.692, 12.213], [0.243, 7.491, 10.314], [7.967, 1.382, 9.71], [3.386, 0.126, 6.945], [2.108, 2.003, 10.66], [0.345, 4.9, 9.863], [2.026, 5.938, 6.108], [8.12, 7.755, 12.808], [5.061, 10.219, 11.536], [6.669, 3.647, 9.201], [6.88, 1.986, 5.251], [7.811, 8.13, 5.486], [4.512, 8.522, 8.932], [0.859, 4.606, 8.404], [1.734, 2.442, 15.825], [1.076, 1.759, 11.905], [1.22, 8.806, 6.598], [0.711, 6.044, 10.949], [4.925, 5.233, 10.483], [9.922, 4.499, 5.861], [8.8, 5.603, 5.465], [1.813, 5.718, 7.709], [5.887, 7.891, 8.413], [0.548, 2.88, 14.755], [10.077, 1.73, 11.252], [6.218, 9.162, 12.096], [4.932, 5.23, 7.864], [3.539, 5.602, 5.642], [1.963, 9.36, 10.661], [1.372, 0.328, 12.661], [0.9, 5.006, 5.344], [4.815, 9.717, 10.015], [0.744, 8.897, 9.709], [8.546, 10.178, 11.672], [7.837, 8.149, 10.128], [4.967, 3.49, 5.95], [1.839, 7.519, 5.855], [1.725, 8.268, 13.169], [8.409, 1.913, 5.827], [7.998, 6.759, 7.702], [3.024, 1.074, 8.188], [6.199, 5.416, 22.234], [7.311, 3.667, 21.943], [4.948, 7.048, 19.664], [10.032, 0.164, 21.746], [8.407, 6.833, 16.844], [7.641, 1.918, 23.757], [8.072, 0.183, 16.924], [4.832, 1.914, 23.709], [10.031, 3.66, 21.742], [3.535, 0.164, 23.332], [8.56, 4.12, 16.919], [2.063, 0.163, 21.94], [7.312, 0.169, 21.944], [10.23, 5.626, 16.544], [0.947, 1.914, 22.223], [3.533, 7.516, 18.306], [0.949, 8.914, 22.225], [2.39, 8.915, 23.755], [2.39, 1.916, 23.748], [8.787, 3.664, 23.33], [0.949, 5.413, 22.224], [7.391, 8.79, 17.269], [6.873, 5.527, 14.135], [6.227, 5.416, 20.017], [6.2, 8.918, 22.232], [5.654, 8.915, 20.185], [9.941, 7.28, 19.634], [5.509, 9.799, 17.767], [4.783, 0.167, 21.749], [8.967, 1.954, 16.974], [9.952, 3.739, 19.65], [8.786, 0.166, 23.332], [7.643, 5.415, 23.76], [1.804, 2.072, 18.001], [10.084, 1.915, 23.702], [4.833, 5.415, 23.708], [2.061, 7.164, 21.942], [6.196, 1.917, 22.233], [0.417, 6.87, 18.003], [8.754, 2.226, 19.03], [3.535, 7.163, 23.334], [3.533, 3.664, 23.332], [4.409, 8.311, 16.674], [10.03, 7.163, 21.742], [4.833, 8.914, 23.705], [4.115, 6.899, 15.2], [2.39, 5.414, 23.754], [8.61, 8.715, 18.991], [6.224, 8.579, 15.598], [8.789, 7.164, 23.333], [7.643, 8.92, 23.759], [0.815, 2.058, 19.97], [2.033, 7.303, 14.959], [3.734, 5.452, 19.939], [4.782, 7.164, 21.749], [10.085, 5.412, 23.698], [4.782, 3.664, 21.75], [2.062, 3.666, 21.937], [10.085, 8.909, 23.701], [3.214, 3.457, 18.401], [10.44, 7.038, 15.042], [1.843, 5.744, 16.227], [0.117, 0.964, 17.584], [4.866, 3.796, 19.494], [0.522, 3.895, 17.924], [7.311, 7.168, 21.949], [7.348, 5.423, 17.975], [4.817, 0.166, 19.482], [0.588, 8.882, 20.124], [8.786, 5.445, 19.388], [2.651, 8.919, 15.926], [0.738, 5.429, 20.167], [9.756, 1.917, 15.078], [6.104, 7.163, 17.938], [1.116, 2.753, 13.188], [8.999, 5.922, 13.715], [5.823, 4.143, 17.764], [6.947, 2.9, 12.135], [5.058, 4.299, 15.221], [5.422, 1.226, 11.788], [3.113, 0.668, 18.646], [2.207, 5.567, 18.433], [5.673, 1.902, 19.957], [3.624, 1.016, 14.794], [9.848, 0.125, 19.497], [5.863, 7.36, 13.739], [9.792, 9.765, 14.5], [10.412, 4.372, 14.873]]}, "structure_after_r2SCAN": {"cell_angstrom": [10.5, 10.5, 29.0], "elements": "Si O Si Si Si O O O O Si O O Si O O O O O Si O O Si O O Si Si O Si O Si O O O O Si O O Si O Si O O O Si Si O Si Si Si O Si O O O Si O O O O O O O O Si O O O O O Si O O Hf O Hf O O O O O O Hf O O O Hf Hf O Hf O O Hf Hf Hf O O Hf O Hf O O Hf Hf Hf O Hf O O O Hf O O Hf Hf Hf O O O O O O Hf O O Hf O O O O O O O O O O Hf O O Hf Hf O O O O O O O Ho O Tl Tl O O Ho O Tl Ho Ho Tl O", "tags": "0000100111000100000111001101100111011011100001101100001110011011110010002212121222122121222221112111211221222211221221211221112222211111121111111111111111111111", "positions_angstrom": [[8.664, 9.329, 6.234], [10.185, 8.838, 6.173], [7.684, 6.596, 6.087], [7.259, 2.282, 8.513], [7.765, 8.866, 11.604], [2.057, 10.131, 6.155], [5.978, 1.662, 7.72], [2.314, 5.907, 11.232], [4.45, 7.092, 12.216], [2.725, 2.338, 9.136], [9.453, 3.037, 5.24], [3.985, 9.291, 7.63], [4.941, 5.082, 6.26], [10.155, 10.175, 9.606], [10.035, 4.465, 7.49], [1.264, 8.725, 8.219], [8.048, 9.364, 7.754], [1.68, 3.224, 8.287], [7.469, 8.053, 8.554], [3.818, 9.994, 12.44], [3.631, 7.383, 9.619], [2.26, 9.64, 12.182], [6.226, 5.941, 5.744], [8.746, 0.332, 5.624], [5.152, 4.328, 9.185], [3.827, 6.421, 10.938], [8.416, 2.32, 7.398], [9.226, 0.68, 10.466], [4.111, 3.12, 9.285], [5.539, 1.998, 6.174], [4.389, 0.881, 5.903], [10.285, 5.752, 12.166], [0.3, 7.584, 10.358], [7.98, 1.408, 9.706], [3.386, 0.126, 6.945], [2.152, 2.079, 10.656], [0.378, 4.97, 9.855], [2.026, 5.938, 6.108], [8.127, 7.883, 12.8], [5.1, 10.329, 11.457], [6.677, 3.662, 9.188], [6.88, 1.986, 5.251], [7.811, 8.13, 5.486], [4.512, 8.522, 8.932], [0.859, 4.606, 8.404], [1.749, 2.731, 15.753], [1.095, 1.892, 11.88], [1.22, 8.806, 6.598], [0.717, 6.108, 10.959], [4.898, 5.24, 10.486], [9.922, 4.499, 5.861], [8.8, 5.603, 5.465], [1.813, 5.718, 7.709], [5.887, 7.891, 8.413], [0.571, 3.148, 14.677], [10.108, 1.824, 11.207], [6.255, 9.298, 12.059], [4.932, 5.23, 7.864], [3.539, 5.602, 5.642], [1.998, 9.534, 10.594], [1.408, 0.473, 12.654], [0.9, 5.006, 5.344], [4.834, 9.733, 9.98], [0.773, 8.976, 9.704], [8.621, 10.248, 11.654], [7.847, 8.193, 10.124], [4.967, 3.49, 5.95], [1.839, 7.519, 5.855], [1.768, 8.394, 13.032], [8.409, 1.913, 5.827], [7.998, 6.759, 7.702], [3.024, 1.074, 8.188], [6.188, 5.852, 22.095], [7.299, 4.102, 21.804], [4.941, 7.465, 19.534], [10.021, 0.599, 21.607], [8.407, 7.225, 16.707], [7.63, 2.353, 23.618], [8.024, 0.591, 16.804], [4.821, 2.349, 23.57], [10.02, 4.095, 21.603], [3.523, 0.599, 23.194], [8.556, 4.497, 16.808], [2.051, 0.598, 21.802], [7.301, 0.604, 21.805], [10.252, 5.962, 16.47], [0.936, 2.349, 22.084], [3.52, 7.9, 18.183], [0.938, 9.349, 22.086], [2.379, 9.35, 23.616], [2.378, 2.352, 23.61], [8.776, 4.099, 23.192], [0.938, 5.848, 22.085], [7.37, 9.186, 17.133], [6.871, 5.757, 14.162], [6.228, 5.84, 19.871], [6.188, 9.353, 22.093], [5.673, 9.339, 20.038], [9.954, 7.706, 19.487], [5.474, 10.202, 17.614], [4.772, 0.602, 21.611], [8.952, 2.33, 16.869], [9.931, 4.152, 19.526], [8.775, 0.601, 23.194], [7.632, 5.85, 23.621], [1.795, 2.456, 17.923], [10.073, 2.35, 23.563], [4.822, 5.851, 23.569], [2.05, 7.599, 21.803], [6.185, 2.352, 22.094], [0.436, 7.275, 17.864], [8.743, 2.624, 18.928], [3.524, 7.598, 23.195], [3.521, 4.099, 23.194], [4.408, 8.675, 16.55], [10.018, 7.598, 21.603], [4.822, 9.349, 23.566], [4.148, 7.197, 15.14], [2.379, 5.849, 23.615], [8.62, 9.138, 18.839], [6.218, 8.929, 15.462], [8.778, 7.6, 23.194], [7.632, 9.356, 23.62], [0.802, 2.478, 19.854], [2.071, 7.557, 14.862], [3.74, 5.868, 19.83], [4.77, 7.6, 21.61], [10.074, 5.847, 23.56], [4.77, 4.099, 21.611], [2.051, 4.101, 21.798], [10.074, 9.344, 23.562], [3.189, 3.861, 18.316], [10.469, 7.296, 14.911], [1.871, 6.041, 16.155], [0.092, 1.348, 17.507], [4.853, 4.214, 19.366], [0.524, 4.292, 17.825], [7.3, 7.603, 21.81], [7.336, 5.836, 17.828], [4.821, 0.582, 19.347], [0.578, 9.314, 19.981], [8.785, 5.863, 19.23], [2.638, 9.228, 15.76], [0.728, 5.859, 20.029], [9.765, 2.207, 14.984], [6.095, 7.58, 17.807], [1.132, 2.94, 13.117], [8.995, 6.104, 13.703], [5.787, 4.575, 17.622], [6.979, 3.005, 12.102], [4.995, 4.559, 15.157], [5.492, 1.342, 11.592], [3.102, 1.051, 18.535], [2.208, 5.955, 18.341], [5.664, 2.322, 19.816], [3.621, 1.257, 14.749], [9.802, 0.527, 19.394], [5.891, 7.569, 13.712], [9.837, 10.0, 14.524], [10.467, 4.646, 14.82]]}, "notes_on_the_results": {"known_limit": "Where our DFT code holds a lanthanide's 4f shell in the core, it uses pslibrary's PAW files with an added f projector. That projector was set by agreement with VASP, so a repeat in VASP isn't wholly independent. "}, "run_times": ["melt and quench of 2 cells with the learned potential PET-MAD, 64 runs (160 atoms): 2,707 to 10,926 s each on 4 vCPUs (AMD EPYC, Intel Xeon).", "r²SCAN relaxation in our DFT code, 126 runs (160 atoms): 123 to 1,698 s each on 16 vCPUs (AMD EPYC, Intel Xeon).", "HSE06 single point in our DFT code, 4 runs (160 atoms): 469 to 783 s each on 16 vCPUs (AMD EPYC, Intel Xeon)."]}